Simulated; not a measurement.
{"formula": "ZnInAlO4", "space_group": "Cmcm", "property": "core-level shift in X-ray photoemission", "of": {"line": "Al 2p", "reference": "aluminium, in space group 225"}, "method": {"name": "r²SCAN without spin–orbit coupling, with a core electron taken out of one atom in a supercell of 56 atoms, and the valence electrons relaxed (ΔSCF). Our own script subtracts the reference crystal's result", "program": "VASP 6.6.1, with our DFT code and pydefect 0.10.1 for a charged supercell's images", "known_error": "In our tests on 16 lines of oxides with a gap, 11 shifts were 0.4 to 1.5 eV above the measured ones, by 1.1 on average, and the others, which were Ti's and those of the narrow-gap Bi₂O₂Se, were up to 0.8 below them."}, "notes": ["The hole leaves the supercell charged. The screening part includes a correction of +0.64 eV for its periodic images, with the electrons' permittivity of 3.6 to 3.7 that our DFT code gives in r²SCAN.", "Where Al is bonded to oxygen or fluorine, as here, its line is less sure than usual. In our tests on oxides, a second code's shifts differed from VASP's by 0.3 to 0.5 eV.", "Counted from the valence band's top, as the known error's measurements of such crystals are too, a shift tells as much of that top as of the atom's charge. Counted from the Fermi level, as most spectra are, the line would lie higher by up to that top's real distance from the conduction band. The top is r²SCAN's, whose error differs between kinds of state, so a small shift between two crystals with unlike tops may be the functional's.", "A positive shift is a higher binding energy than the reference's. The initial-state part is from the level's depth in the ground state, and the screening part is positive where the hole is screened less well than in the reference. Satellites, vibrations and surfaces are left out.", "The level's depth is from the crystal's own cell, and the screening part from two runs of the supercell with the same settings, with the hole and without. There the hole's atom is a species of its own, and the others may have softer PAW files.", "The reference was calculated at its measured structure.", "The remaining notes are on the crystal's structure and ground state.", "The gap of an oxide of Zn, Cd, In or tetravalent Sn in r²SCAN is often half the real one."], "values": {"binding_energy_from_the_valence_band_top_eV": 71.86, "binding_energy_shift_eV": -0.84, "initial_state_part_eV": -3.13, "screening_part_eV": 2.29, "counted_from": "the valence band's top", "reference_counted_from": "the Fermi level"}, "structure": {"cell": {"a": 5.771, "b": 8.797, "c": 6.348}, "sites": [["Zn", "4c", 0, 0.3353, 0.25], ["In", "4a", 0, 0, 0], ["Al", "4c", 0, 0.6494, 0.25], ["O", "8f", 0, 0.2409, 0.5213], ["O", "8g", 0.2355, 0.5143, 0.25]], "relaxed_in": "r²SCAN", "starting_structure": "a calculated one from the Alexandria database"}, "ground_state": {"method": "r²SCAN", "program": "our DFT code", "energy_above_hull_meV_per_atom": 92, "magnetic_order": "none"}, "run_times": {"this_property": ["Our DFT code, r²SCAN DFPT permittivity and Born charges with their ground state (14 atoms, 128 k-points, further k-points of its own for the field's response): 21 s on 16 vCPUs (AMD EPYC).", "pydefect, image-charge correction: 1 s on 4 vCPUs (Intel Xeon).", "Its runs, timed or not, include those on its reference."]}}